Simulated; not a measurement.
{"formula": "CoMnO3", "space_group": "C2/m", "property": "Bader charges", "method": {"name": "r²SCAN+U (U = 2.3 eV on Co and 1.7 eV on Mn), with Bader's analysis of the density", "program": "our DFT code", "known_error": "In our tests on over 100 crystals, our DFT code's and VASP's mean charges of an element differed by 0.01 e in the median, and by about 0.3 e at most, in perchlorates, where our DFT code's match a calculation with all the electrons."}, "notes": ["Sites are numbered by element in the order of the structure's list, and are given only where an element's atoms differ by 0.05 e or more.", "A Bader charge is not an oxidation state: in a salt it's usually smaller, and in an alloy it also counts how the atoms share the space.", "Our own script averages the atoms' charges, and gives any maximum of the density on a bond between two like atoms of a non-metal or metalloid to those atoms.", "The remaining notes are on the crystal's structure and ground state.", "In our tests on oxides, the gap in r²SCAN with a U missed measured ones by 0.5 eV on average, and was about as often too wide as too narrow.", "r²SCAN+U can choose the wrong magnetic order, or give one to a crystal that really has none."], "caution": "The crystal's structure or ground state is in some doubt; see the notes after the results.", "structure": {"cell": {"a": 10.761, "b": 2.902, "c": 6.707, "beta": 106.61}, "sites": [["Co", "4i", 0.1366, 0, 0.3484], ["Mn", "4i", 0.3437, 0, 0.1756], ["O", "4i", 0.0444, 0, 0.8037], ["O", "4i", 0.2901, 0, 0.87], ["O", "4i", 0.3426, 0, 0.4447]], "relaxed_in": "r²SCAN+U (U = 2.3 eV on Co and 1.7 eV on Mn)", "starting_structure": "a calculated one from the Materials Project"}, "values": {"mean_charges_e": {"Co": 1.43, "Mn": 1.98, "O": -1.14}, "charges_of_unlike_sites_e": {"O1": -1.09, "O2": -1.16, "O3": -1.16}, "mean_basin_volumes_Å3": {"Co": 9.2, "Mn": 6.8, "O": 11.4}}, "ground_state": {"method": "r²SCAN+U", "program": "our DFT code", "energy_above_hull_meV_per_atom": 85, "magnetic_order": "ferrimagnetic"}, "notes_on_the_results": {"notes": ["The remaining notes are on the crystal's structure and ground state.", "The crystal's relaxation began in space group P-1 with 10 atoms in the primitive cell, and ended within 0.03 Å of the higher symmetry of space group C2/m.", "The crystal lies 85 meV per atom above another structure of this formula, one from the Materials Project in space group R-3."]}, "run_times": {"this_property": ["Our DFT code, r²SCAN+U single point with Bader charges (10 atoms, 432 k-points, spin-polarised): 35 s on 16 vCPUs (AMD EPYC)."]}}